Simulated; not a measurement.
{"formula": "CaSb2P", "space_group": "P4mm", "property": "Mössbauer parameters", "of": {"nucleus": "121Sb"}, "method": {"name": "r²SCAN+rVV10", "program": "dft", "known_error": "In our tests its isomer shifts missed 16 measured ones by 0.5 mm/s on average, and its quadrupole couplings missed 83 measured ones of various elements, three of them Sb's, by 10% in the median."}, "notes": ["The parameters are for atoms at rest. Velocities are for the γ ray of 37.13 keV. The coupling is eQVzz, for the ground level's tabulated quadrupole moment Q of −543 mb (Stone, IAEA, INDC(NDS)-0833, 2021). A site's number counts its element's sites in the structure's order.", "The isomer shift is against InSb, from the density at the nucleus by a straight line that is fitted to the measured shifts of 16 sites. In our tests that line put InSb itself at +0.47 mm/s, and not at zero. How well it ranks similar crystals hasn't been tested.", "Spin–orbit coupling is left out, which can move the gradients at and beside Sb. In our tests it moved some heavy elements' by next to nothing, and Bi's in Bi₂Se₃ by over half."], "values": {"sites": {"Sb1": {"isomer_shift_mm_per_s": -1.99, "quadrupole_coupling_mm_per_s": 19.36, "Vzz_1e21_V_per_m2": -44.2, "asymmetry": 0, "Vzz_axis": "along c (towards a neighbouring Ca)"}, "Sb2": {"isomer_shift_mm_per_s": -1.38, "quadrupole_coupling_mm_per_s": 6.3, "Vzz_1e21_V_per_m2": -14.4, "asymmetry": 0, "Vzz_axis": "along c (towards a neighbouring P)"}}, "mean_isomer_shift_mm_per_s": -1.68}, "structure": {"cell": {"a": 4.103, "c": 6.628}, "sites": [["Ca", "1a", 0, 0, 0], ["Sb", "1a", 0, 0, 0.4933], ["Sb", "1b", 0.5, 0.5, 0.636], ["P", "1b", 0.5, 0.5, 0.0056]], "relaxed_in": "r²SCAN+rVV10", "starting_structure": "a calculated one from the Alexandria database"}, "ground_state": {"method": "r²SCAN+rVV10", "program": "dft", "energy_above_hull_meV_per_atom": 96, "magnetic_order": "none"}, "notes_on_the_results": {"notes": ["By Löwdin's projections, Sb1's valence shell holds 1.76 s and 3.42 p electrons, of which the p orbital along the axis of Vzz holds 1.47 electrons, and the two across it 0.97 each on average; Sb2's valence shell holds 1.66 s and 3.02 p electrons, of which the p orbital along the axis of Vzz holds 1.00 electrons, and the two across it 1.01 each on average. These counts move charge from anions to cations, so they compare only between sites with like neighbours, and to about 0.03 electron. In our tests such counts followed large changes of a gradient, but not always those of about 10%. In a few test crystals an s electron was worth about −19 mm/s of shift, and a p electron +1."]}, "run_times": {"this_property": ["r²SCAN+rVV10 single point with electric field gradients, 2 runs (4 atoms): 13 s (3,528 k-points) and 23 s (8,664 k-points) on 16 vCPUs (Intel Xeon).", "r²SCAN+rVV10 single point (4 atoms, 1,792 k-points): 39 s on 4 vCPUs (Intel Xeon).", "Together these used 12 vCPU-minutes."]}}